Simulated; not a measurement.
{"formula": "Hf2SnN", "space_group": "R3m", "property": "Mössbauer parameters", "of": {"nucleus": "119Sn"}, "method": {"name": "r²SCAN", "program": "dft", "known_error": "In our tests its isomer shifts missed 27 measured ones by 0.12 mm/s on average, and its splittings were typically a quarter off, and too large for tin(II)."}, "notes": ["The parameters are for atoms at rest. Velocities are for the γ ray of 23.87 keV. The splitting has the sign of eQVzz, for the excited level's tabulated quadrupole moment Q of −132 mb (Stone, IAEA, INDC(NDS)-0833, 2021).", "The isomer shift is against CaSnO₃ or SnO₂, from the density at the nucleus by a straight line that is fitted to the measured shifts of 27 sites. How well it ranks similar crystals hasn't been tested.", "Spin–orbit coupling is left out, which can move the gradients at and beside Hf and Sn. In our tests it moved some heavy elements' by next to nothing, and Bi's in Bi₂Se₃ by over half."], "values": {"sites": {"Sn": {"isomer_shift_mm_per_s": 1.95, "quadrupole_splitting_mm_per_s": 2.05, "Vzz_1e21_V_per_m2": -24.8, "asymmetry": 0, "Vzz_axis": "along c"}}}, "structure": {"cell": {"a": 3.241, "c": 21.905}, "sites": [["Hf", "3a", 0, 0, 0], ["Hf", "3a", 0, 0, 0.2177], ["Sn", "3a", 0, 0, 0.4413], ["N", "3a", 0, 0, 0.6098]], "relaxed_in": "r²SCAN", "starting_structure": "a calculated one from the Alexandria database"}, "ground_state": {"method": "r²SCAN", "program": "dft", "energy_above_hull_meV_per_atom": 70, "magnetic_order": "none"}, "notes_on_the_results": {"notes": ["By Löwdin's projections, Sn's valence shell holds 1.35 s and 2.81 p electrons, of which the p orbital along the axis of Vzz holds 1.16 electrons, and the two across it 0.83 each on average. These counts move charge from anions to cations, so they compare only between sites with like neighbours, and to about 0.03 electron. In our tests such counts followed large changes of a gradient, but not always those of about 10%. In a few test crystals an s electron was worth about +3.6 mm/s of shift, and a p electron −0.4."]}, "run_times": {"this_property": ["r²SCAN single point with electric field gradients (4 atoms, 17,150 k-points): 34 s on 16 vCPUs (AMD EPYC).", "r²SCAN single point with electric field gradients (4 atoms, 6,250 k-points): 68 s on 4 vCPUs (AMD EPYC).", "r²SCAN single point (4 atoms, 3,267 k-points): 46 s on 4 vCPUs (AMD EPYC).", "Together these used 17 vCPU-minutes."]}}